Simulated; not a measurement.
{"formula": "C6H18FeHgN4S5Sb2", "space_group": "P-1", "property": "relaxed structure and formation energy", "method": {"name": "r²SCAN+rVV10", "program": "dft", "known_error": "On molecular and organic crystals with hydrogen in our tests, none with a Hubbard U, it put 14 formation energies 0.1 eV per atom below their measured enthalpies, and made volumes 5% too small, on average. Its competing phases and elements may have used any of our builds. Put on one zero, their energies agreed within 0.13 meV per atom in nine of ten, but about one magnetic run in fifty ended in another state."}, "notes": ["The values with spin–orbit coupling rest on a further run, with no atom moved and the spins started along c. All the others leave it out.", "The hull is built from a list of measured and predicted phases of these elements, in the same method. Most of those were relaxed by a learned potential and then loosely by DFT, which in a few left the potential's cell as it was.", "In our tests the cohesive energies of 22 transition metals missed by 0.4 eV per atom on average, and a compound carries its elements' errors in proportion.", "The formation energy leaves out zero-point energy, which matters with so much hydrogen, and in our tests those of compounds rich in N–H bonds lay 0.06 to 0.19 eV per atom below their measured enthalpies.", "An organic compound can lie far above the hull and still keep, since its bonds change only over high barriers.", "The groups are judged by their atoms' distances, and leave out bonds to metals.", "A label such as N1 counts that element's sites, in the structure's order.", "Our list of phases has no other structure of this formula, so none was compared.", "Without a U, the gap in r²SCAN+rVV10 of a compound with moments on an open d shell can be several times too narrow.", "r²SCAN+rVV10 can choose the wrong magnetic order, or give one to a crystal that really has none."], "values": {"formation_energy_eV_per_atom": -0.218, "energy_above_hull_meV_per_atom": 98, "cohesive_energy_eV_per_atom": 3.84, "band_gap_eV": 1.03, "gap_is_direct": true, "least_direct_gap_eV": 1.03, "density_g_per_cm3": 3.12, "volume_Å3_per_atom": 11.6, "magnetic_order": "antiferromagnetic", "kind_of_order_is_decided_in_this_method": true, "net_moment_μB_per_formula_unit": 0.0, "formation_energy_with_spin_orbit_eV_per_atom": -0.217, "band_gap_with_spin_orbit_eV": 1.03, "covalent_groups_of_non_metals_per_formula_unit": {"C6H18N4": 1}, "dimensions_of_bonding": 2, "is_polar": false, "nearest_neighbours_Å": {"N–H": 1.02, "H–C": 1.09, "N–C": 1.47, "N–Fe": 2.08, "Fe–S": 2.35, "Sb–S": 2.41, "Hg–S": 2.48}, "neighbours": {"N1, N2 and N4": "2 H at 1.02 to 1.03 Å (106 to 107° apart), 1 C at 1.47 to 1.48 Å and 1 Fe at 2.08 to 2.13 Å (C–N–Fe 109 to 113°)", "N3": "3 C at 1.47 Å and 1 Fe at 2.32 Å", "H1, H3, H6, H7, H8, H9, H10, H12, H13, H14, H16 and H17": "1 C at 1.09 to 1.10 Å", "H2, H5 and H18": "1 N at 1.02 to 1.03 Å, facing 1 S at 2.52 to 2.74 Å (N–H···S 140 to 155°)", "H4 and H15": "1 N at 1.02 to 1.03 Å, facing 1 S at 2.46 to 2.49 Å (N–H···S 153 to 159°)", "H11": "1 N at 1.02 Å, facing 1 S at 3.38 Å (N–H···S 110°, beyond van der Waals contact)", "Hg": "4 S at 2.48 to 2.78 Å [HgS₄, with angles of 85 to 130°]", "Fe": "4 N (1 at 2.08, 2 at 2.13 and 1 at 2.32 Å) and 1 S at 2.35 Å [distorted FeN₄S trigonal bipyramid]", "Sb1": "3 S (1 at 2.41, 1 at 2.45 and 1 at 2.47 Å) [SbS₃ trigonal pyramid]", "Sb2": "4 S (3 at 2.44 to 2.66 and 1 at 2.98 Å) [SbS₄, with angles of 84 to 167°; 1 more S at 3.52 Å]", "C1, C2, C3, C4, C5 and C6": "2 H at 1.09 to 1.10 Å (107 to 108° apart), 1 N at 1.47 to 1.48 Å and 1 C at 1.51 Å (N–C–C 108 to 110°)", "S1, S4 and S5": "1 Sb at 2.41 to 2.45 Å and 1 Hg at 2.48 to 2.61 Å (Sb–S–Hg 90 to 105°)", "S2": "2 Sb at 2.47 and 2.66 Å and 1 Hg at 2.78 Å", "S3": "1 Fe at 2.35 Å and 2 Sb at 2.44 and 2.98 Å"}, "shortest_distances_of_other_pairs_Å": {"Hg–Sb": 3.58, "Fe–Sb": 3.8}, "lowest_mixture_of_other_formulas": [{"formula": "NH4SbS2", "space_group": "C2/c", "share_of_atoms": 0.324, "formation_energy_eV_per_atom": -0.381, "structure_is_from": "our own calculations"}, {"formula": "NH4FeS2", "space_group": "C2/m", "share_of_atoms": 0.216, "formation_energy_eV_per_atom": -0.474, "structure_is_from": "our own calculations"}, {"formula": "NH3", "space_group": "P2_13", "share_of_atoms": 0.162, "formation_energy_eV_per_atom": -0.365, "structure_is_from": "the Materials Project"}, {"formula": "C", "share_of_atoms": 0.139}, {"formula": "CH4", "space_group": "I-43m", "share_of_atoms": 0.118, "formation_energy_eV_per_atom": -0.258, "structure_is_from": "the Materials Project"}, {"formula": "Hg", "share_of_atoms": 0.027}, {"formula": "Sb", "share_of_atoms": 0.013}], "energy_above_that_mixture_meV_per_atom": 98}, "measured": ["Measured at an unlisted temperature: a = 7.375 Å, b = 10.556 Å, c = 12.300 Å, α = 69.68°, β = 77.71° and γ = 85.80° (Yue et al., Crystal Growth & Design, 2014; COD 4510256). The relaxed volume is 2.1% smaller. In the measured cell, the relaxed fractional coordinates put every atom but H within 0.14 Å of its measured place, and every H within 0.25 Å. A measured place of H is often rough, above all where it was found with X-rays, which hardly see H and put it too near the atom that it is bonded to.", "Measured: volume 11.86 Å³/atom (296 K, diffraction)."], "structure": {"cell": {"a": 7.328, "b": 10.441, "c": 12.285, "alpha": 68.87, "beta": 78.32, "gamma": 86.24}, "sites": [["N", "2i", 0.0013, 0.2702, 0.2858], ["N", "2i", 0.1482, 0.9508, 0.2597], ["N", "2i", 0.2162, 0.2133, 0.0875], ["N", "2i", 0.4865, 0.2185, 0.2162], ["H", "2i", -0.0089, 0.1076, 0.0769], ["H", "2i", 0.0066, 0.9353, 0.2845], ["H", "2i", 0.0411, 0.3595, -0.0136], ["H", "2i", 0.0475, 0.3587, 0.29], ["H", "2i", 0.1036, 0.768, 0.6423], ["H", "2i", 0.1625, 0.6081, 0.8388], ["H", "2i", 0.1491, 0.7851, 0.8172], ["H", "2i", 0.1471, 0.8838, 0.1145], ["H", "2i", 0.1713, 0.4206, 0.0648], ["H", "2i", 0.1877, 0.1207, 0.9629], ["H", "2i", 0.2064, 0.8652, 0.3118], ["H", "2i", 0.3572, 0.956, 0.1155], ["H", "2i", 0.3484, 0.6652, 0.9533], ["H", "2i", 0.4142, 0.3231, 0.9325], ["H", "2i", 0.4253, 0.8631, 0.7776], ["H", "2i", 0.4431, 0.4104, 0.0945], ["H", "2i", 0.4822, 0.1588, 0.0198], ["H", "2i", 0.4753, 0.7304, 0.7348], ["Hg", "2i", 0.1705, 0.3391, 0.7232], ["Fe", "2i", 0.216, 0.1288, 0.2897], ["Sb", "2i", 0.2941, 0.5749, 0.3708], ["Sb", "2i", 0.4301, 0.1761, 0.5304], ["C", "2i", 0.0691, 0.6963, 0.8255], ["C", "2i", 0.0925, 0.3326, 0.07], ["C", "2i", 0.1435, 0.1046, 0.0578], ["C", "2i", 0.2055, 0.9655, 0.1333], ["C", "2i", 0.4089, 0.252, 0.0243], ["C", "2i", 0.494, 0.6866, 0.9081], ["S", "2i", 0.1519, 0.6031, 0.1991], ["S", "2i", 0.1478, 0.35, 0.4972], ["S", "2i", 0.2546, 0.0153, 0.4868], ["S", "2i", 0.3242, 0.1009, 0.7461], ["S", "2i", 0.413, 0.5144, 0.7005]], "relaxed_in": "r²SCAN+rVV10", "before_relaxation": {"source": "a measured one from the Crystallography Open Database", "space_group": "P-1", "cell": {"a": 7.375, "b": 10.556, "c": 12.3, "alpha": 69.68, "beta": 77.71, "gamma": 85.8}, "sites": [["N", "2i", 0.0109, 0.2636, 0.2859], ["N", "2i", 0.1492, 0.951, 0.2647], ["N", "2i", 0.2166, 0.2041, 0.0923], ["N", "2i", 0.4842, 0.2136, 0.2161], ["H", "2i", 0.0082, 0.1, 0.0777], ["H", "2i", 0.0257, 0.9384, 0.2892], ["H", "2i", 0.0464, 0.3389, 0.0025], ["H", "2i", 0.0533, 0.3391, 0.2904], ["H", "2i", 0.0806, 0.7705, 0.6507], ["H", "2i", 0.1398, 0.6214, 0.8313], ["H", "2i", 0.1404, 0.7752, 0.8173], ["H", "2i", 0.1416, 0.8875, 0.1294], ["H", "2i", 0.1633, 0.4015, 0.0644], ["H", "2i", 0.1888, 0.1061, 0.9814], ["H", "2i", 0.2053, 0.8792, 0.3094], ["H", "2i", 0.3349, 0.9488, 0.1196], ["H", "2i", 0.3633, 0.6839, 0.9448], ["H", "2i", 0.4094, 0.301, 0.9476], ["H", "2i", 0.4302, 0.8523, 0.7791], ["H", "2i", 0.4516, 0.3909, 0.0876], ["H", "2i", 0.4758, 0.1578, 0.021], ["H", "2i", 0.493, 0.7384, 0.7404], ["Hg", "2i", 0.1766, 0.3507, 0.7151], ["Fe", "2i", 0.2223, 0.1253, 0.2892], ["Sb", "2i", 0.2921, 0.5769, 0.3685], ["Sb", "2i", 0.4289, 0.1795, 0.5263], ["C", "2i", 0.0636, 0.7019, 0.8222], ["C", "2i", 0.094, 0.3224, 0.0739], ["C", "2i", 0.1426, 0.095, 0.0641], ["C", "2i", 0.2016, 0.9592, 0.141], ["C", "2i", 0.4098, 0.2388, 0.027], ["C", "2i", 0.4939, 0.6967, 0.9084], ["S", "2i", 0.1453, 0.6005, 0.2028], ["S", "2i", 0.1531, 0.3558, 0.4958], ["S", "2i", 0.2541, 0.0192, 0.4883], ["S", "2i", 0.3271, 0.1122, 0.7385], ["S", "2i", 0.4162, 0.509, 0.7076]]}}, "notes_on_the_results": {"notes": ["DFT reaches this structure both by itself and after a learned potential has taken the relaxation's first steps. No distortion of lower symmetry was looked for, except any that an order of spins or orbitals brings, so the crystal may be unstable against one.", "Through its 4 S, Hg shares an edge with 1 Sb, and corners with 3 Sb. Through its 4 N and 1 S, Fe shares corners with 2 Sb. Through its 3 S, Sb1 shares corners with 3 Hg and 1 Sb (Sb–S–Sb 105°). Through its 4 S, Sb2 shares edges with 1 Hg and 1 Sb, and corners with 2 Fe and 1 Sb (Sb–S–Sb 105°). That count leaves out C.", "The strongest bonds, judged by their lengths, form layers, and the shortest contact between those is H–H at 2.42 Å. Between atoms other than H it is C–C at 3.61 Å.", "The formation energy is relative to N₂ molecules, H₂ molecules, solid Hg, ferromagnetic bcc Fe, rhombohedral Sb, graphite and orthorhombic S₈.", "The relaxed crystal is itself among the listed phases, and the Materials Project or the COD lists a sample in its space group.", "The band gap is direct, at a point near k = (0.23, −0.08, 0.26). The valence bands are as high at the zone-boundary point k = (0.5, −0.5, 0), to within 0.01 eV. The conduction bands are as low at a point near k = (0.27, 0, −0.07), to within 0.01 eV. Here k is in the reciprocal axes of the conventional cell."]}, "run_times": {"relaxation_and_ground_state": ["The learned potential PET-OMat, first guess at the structure, which DFT may not use (74 atoms): 37 s on 4 vCPUs (AMD EPYC).", "r²SCAN+rVV10 single point, 24 runs: from 18 s (74 atoms, 16 k-points, light settings) to 76 s (74 atoms, 64 k-points, spin-polarised) on 16 vCPUs (AMD EPYC), summing to 14 min.", "r²SCAN+rVV10 relaxation, 4 runs (74 atoms, spin-polarised): from 75 s (48 k-points, 2 steps) to 2.9 min (24 k-points, 15 steps) on 16 vCPUs (AMD EPYC), summing to 7.3 min.", "r²SCAN+rVV10 single point with band energies, 3 runs (74 atoms, spin-polarised): from 47 s (12 k-points, bands at 14 k-points) to 3.6 min (48 k-points, bands at 74 k-points) on 16 vCPUs (AMD EPYC), summing to 7.3 min.", "r²SCAN+rVV10+SOC single point with band energies (74 atoms, 12 k-points, bands at 14 k-points): 2.3 min on 16 vCPUs (AMD EPYC).", "Together these used 8.1 vCPU-hours."]}}